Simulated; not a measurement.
{"formula": "Sr2Mn2O4Te", "space_group": "Pnma", "property": "relaxed structure and formation energy", "method": {"name": "r²SCAN", "program": "dft", "known_error": "On oxides and halides in our tests, it missed measured formation enthalpies by 0.07 eV per atom and volumes by 1% on average. Its competing phases and elements may have used any of our builds. Put on one zero, their energies agreed within 0.13 meV per atom in nine of ten, but about one magnetic run in fifty ended in another state."}, "notes": ["A learned potential took the relaxation's first steps, and DFT finished it. No distortion of lower symmetry was looked for, except any that an order of spins or orbitals brings, so the crystal may be unstable against one.", "The values with spin–orbit coupling rest on a further run, with no atom moved and the spins started along c. All the others leave it out.", "The hull is built from a list of measured and predicted phases of these elements, in the same method. Most of those were relaxed by a learned potential and then loosely by DFT, which in a few left the potential's cell as it was.", "In our tests the cohesive energies of 22 transition metals missed by 0.4 eV per atom on average, and a compound carries its elements' errors in proportion.", "A label such as Mn1 counts that element's sites, in the structure's order.", "Our list of phases has no other structure of this formula, so none was compared.", "r²SCAN can choose the wrong magnetic order, or give one to a crystal that really has none."], "caution": "Some of these results are doubtful; see the notes after them.", "values": {"formation_energy_eV_per_atom": -2.394, "energy_above_hull_meV_per_atom": 0, "cohesive_energy_eV_per_atom": 5.03, "band_gap_eV": 1.25, "gap_is_direct": true, "least_direct_gap_eV": 1.25, "density_g_per_cm3": 4.97, "volume_Å3_per_atom": 17.69, "magnetic_order": "antiferromagnetic", "kind_of_order_is_decided_in_this_method": true, "net_moment_μB_per_formula_unit": 0.0, "formation_energy_with_spin_orbit_eV_per_atom": -2.392, "band_gap_with_spin_orbit_eV": 1.24, "dimensions_of_bonding": 3, "is_polar": false, "nearest_neighbours_Å": {"Mn–O": 1.9, "Sr–O": 2.45, "Mn–Te": 2.92}, "neighbours": {"Sr": "4 O at 2.45 to 2.56 Å, 7 Mn at 3.30 to 3.91 Å and 3 Te (2 at 3.40 and 1 at 3.77 Å)", "Mn1": "4 O (2 at 1.90 and 2 at 1.92 Å), 2 Mn at 2.73 and 2.75 Å and 2 Te at 3.11 and 3.29 Å [MnO₄Te₂ octahedron, uneven bonds, angles 83 to 97°]", "Mn2": "4 O (2 at 1.91 and 2 at 1.92 Å), 2 Mn at 2.73 and 2.75 Å, 2 Te at 2.92 and 3.43 Å and 2 Sr at 3.30 Å [MnO₄Te₂ octahedron, uneven bonds, angles 79 to 101°]", "O1": "2 Mn at 1.90 and 1.91 Å (92° apart) and 2 Sr at 2.48 and 2.52 Å", "O2": "2 Mn at 1.92 Å (91° apart) and 2 Sr at 2.45 and 2.56 Å", "Te": "4 Mn at 2.92 to 3.43 Å and 6 Sr (4 at 3.40 and 2 at 3.77 Å)"}, "shortest_distances_of_other_pairs_Å": {"Sr–Sr": 3.98}, "lowest_mixture_of_other_formulas": [{"formula": "Sr2Mn2O5", "space_group": "Pbam", "share_of_atoms": 0.333, "formation_energy_eV_per_atom": -2.637, "structure_is_from": "the Materials Project"}, {"formula": "Mn3O4", "space_group": "I4_1/amd", "share_of_atoms": 0.259, "formation_energy_eV_per_atom": -2.083}, {"formula": "SrTe", "space_group": "Fm-3m", "share_of_atoms": 0.222, "formation_energy_eV_per_atom": -2.041, "structure_is_from": "the Materials Project"}, {"formula": "SrMnO3", "space_group": "P6_3/mmc", "share_of_atoms": 0.185, "formation_energy_eV_per_atom": -2.628, "structure_is_from": "the Materials Project"}], "energy_above_that_mixture_meV_per_atom": -35}, "structure": {"cell": {"a": 9.604, "b": 10.443, "c": 6.35}, "sites": [["Sr", "8d", 0.1271, 0.0431, 0.2373], ["Mn", "4c", 0.1256, 0.25, 0.7363], ["Mn", "4c", 0.3795, 0.25, 0.5427], ["O", "8d", 0.0249, 0.1296, 0.9008], ["O", "8d", 0.2327, 0.1279, 0.5795], ["Te", "4c", 0.3804, 0.25, 0.0832]], "relaxed_in": "r²SCAN", "before_relaxation": {"source": "a guess, made by putting other elements into another crystal's structure, and relaxing or resizing it with learned potentials", "space_group": "Pnma", "cell": {"a": 9.695, "b": 10.435, "c": 6.348}, "sites": [["Sr", "8d", 0.1274, 0.045, 0.2367], ["Mn", "4c", 0.1238, 0.25, 0.7328], ["Mn", "4c", 0.3795, 0.25, 0.544], ["O", "8d", 0.0234, 0.1296, 0.8985], ["O", "8d", 0.2334, 0.1281, 0.5793], ["Te", "4c", 0.3803, 0.25, 0.0824]]}}, "notes_on_the_results": {"notes": ["Through its 4 O and 3 Te, Sr shares a face with 1 Mn, edges with 5 Sr and 6 Mn, and corners with 9 Sr and 5 Mn. Through its 4 O and 2 Te, Mn1 shares faces with 2 Mn, edges with 8 Sr, and corners with 4 Sr and 4 Mn (Mn–Te–Mn 97 to 132°). Through its 4 O and 2 Te, Mn2 shares faces with 2 Sr and 2 Mn, edges with 4 Sr, and corners with 6 Sr and 4 Mn (Mn–Te–Mn 131 to 180°).", "The formation energy is relative to fcc Sr (ferromagnetic in r²SCAN, unlike the real metal; the moments lower that metal by about 8 meV per Sr atom), antiferromagnetic δ-Mn (lower in r²SCAN than its usual form), O₂ molecules and trigonal Te.", "The relaxed crystal is itself among the listed phases, one built by analogy with a form of Sr₂Mn₂O₄Se.", "The band gap is direct, at the zone-boundary point k = (0, 0, 0.5). Here k is in the reciprocal axes of the conventional cell.", "Without a U, the gap in r²SCAN of a compound with moments on an open d shell can be several times too narrow."]}, "run_times": {"relaxation_and_ground_state": ["The learned potential PET-OMat, first guess at the structure, which DFT may not use (36 atoms): 13 s on 4 vCPUs (AMD EPYC).", "r²SCAN single point, 47 runs (spin-polarised): from 11 s (36 atoms, 12 k-points, light settings) to 53 s (36 atoms, 60 k-points) on 16 vCPUs, summing to 14 min.", "r²SCAN single point, 13 runs (36 atoms, spin-polarised, light settings): from 31 s (8 k-points) to 52 s (12 k-points) on 4 vCPUs (AMD EPYC), summing to 9.0 min.", "r²SCAN relaxation, 4 runs (spin-polarised, 5 steps): from 30 s (36 atoms, 16 k-points) to 44 s (72 atoms, 8 k-points) on 16 vCPUs (AMD EPYC), summing to 2.3 min.", "r²SCAN single point with band energies, 4 runs (36 atoms, spin-polarised): from 31 s (12 k-points, bands at 13 k-points) to 1.9 min (60 k-points, bands at 55 k-points) on 16 vCPUs (AMD EPYC), summing to 5.0 min.", "r²SCAN+SOC single point with band energies (36 atoms, 12 k-points, bands at 13 k-points): 88 s on 16 vCPUs (AMD EPYC).", "Together these used 6.8 vCPU-hours."]}}